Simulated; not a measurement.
{"formula": "La2Ir2Pt2P3", "space_group": "I-4m2", "property": "electric field gradients and quadrupole couplings", "method": {"name": "r²SCAN", "program": "dft", "known_error": "These runs use's own PAW data, which differ from the ground state's."}, "notes": ["The gradients are for atoms at rest. Vzz is the tensor's principal value of largest size. A coupling is the size of eQVzz/h, for the isotope's tabulated quadrupole moment Q (Stone, IAEA, INDC(NDS)-0833, 2021). A site's number counts its element's sites in the structure's order.", "Spin–orbit coupling is left out, which can move the gradients at and beside Ir and Pt. In our tests it moved some heavy elements' by next to nothing, and Bi's in Bi₂Se₃ by over half."], "caution": "Some of these results are doubtful; see the notes after them.", "values": {"sites": {"La": {"Vzz_1e21_V_per_m2": 4.07, "asymmetry": 0.43, "isotope": "139La", "quadrupole_coupling_size_MHz": 20.3, "highest_NQR_line_MHz": 4.26}, "Ir": {"Vzz_1e21_V_per_m2": -12.8, "asymmetry": 0.2, "Vzz_axis": "along c", "isotope": "191Ir", "quadrupole_coupling_size_MHz": 252, "highest_NQR_line_MHz": 127}, "Pt": {"Vzz_1e21_V_per_m2": null}, "P1": {"Vzz_1e21_V_per_m2": 1.66, "asymmetry": 0.0}, "P2": {"Vzz_1e21_V_per_m2": 1.35, "asymmetry": 0.27}}}, "structure": {"cell": {"a": 4.11, "c": 19.513}, "sites": [["La", "4e", 0, 0, 0.1272], ["Ir", "4f", 0, 0.5, 0.501], ["Pt", "4e", 0, 0, 0.3073], ["P", "2c", 0, 0.5, 0.25], ["P", "4e", 0, 0, 0.4293]], "relaxed_in": "r²SCAN", "starting_structure": "a calculated one, made by putting other elements into a structure from the Materials Project or the Crystallography Open Database and relaxing it with the learned potential PET-OMat"}, "ground_state": {"method": "r²SCAN", "program": "dft", "energy_above_hull_meV_per_atom": 0, "magnetic_order": "none"}, "notes_on_the_results": {"notes": ["In 10²¹ V/m², Vzz comes out as +47.9 (asymmetry 0.53) at Pt. That isn't given as a value, since it's what is left of large parts that cancel, on which our codes have disagreed.", "By Löwdin's projections in the DFT code, Ir's d orbitals hold 8.00 electrons, and dxy + dx²−y² − (dxz + dyz)/2 − dz² is −0.13, with z along the axis of Vzz. These counts move charge from anions to cations, so they compare only between sites with like neighbours, and to about 0.03 electron. A positive imbalance makes Vzz more positive, but uneven p orbitals, which aren't counted, often outweigh it.", "The gradient at Ir is less sure than the known error says.", "At La, P1 and P2, a coarser mesh of k-points may change the gradient by up to a quarter, or by 0.04 × 10²¹ V/m² where it is small."]}, "run_times": {"this_property": ["r²SCAN single point with electric field gradients (9 atoms, 2,352 k-points): 86 s on 4 vCPUs (Intel Xeon).", "r²SCAN single point with electric field gradients on a coarser k-mesh as a check (9 atoms, 1,152 k-points): 55 s on 4 vCPUs (Intel Xeon).", "r²SCAN single point (9 atoms, 576 k-points): 33 s on 4 vCPUs (AMD EPYC).", "Together these used 12 vCPU-minutes."]}}